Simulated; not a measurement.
{"formula": "RuGa2", "space_group": "Fddd", "property": "point defect", "of": {"defect": "C on Ga's site"}, "method": {"name": "HSE06 supercell at one k-point, with the atoms held where r²SCAN left them after a search in PBEsol, and corrected for its size", "program": "VASP 6.6.1, with our DFT code for the band gap and the permittivities, our DFT code for the step to the valence-band top, and pydefect 0.10.1 for the correction", "known_error": "Twenty donors' levels were 0.13 eV from measured ones on average, but the eight deeper than 0.1 eV were 0.3 off and the worst 1.2. Any check of this hybrid's levels against measurement, here or in the notes, used r²SCAN's step from the supercell's highest filled level to the valence-band top. None was repeated with the hybrid's own step, which is used here. That step is calculated in our DFT code, and is taken to be the same in VASP."}, "notes": ["Charges from +1 to −1 were calculated, in a supercell of 48 atoms whose images lie 9.5 Å apart. There, at one mean-value k-point, away from Γ, VASP relaxed ten defect structures with PBEsol, and then, with r²SCAN, the best at each charge that the defect held. A relaxation stops, often at its first step in the second functional, once it is predicted to gain under 4 meV more in the first or 8 meV in the second, and that gain is counted. One that runs out of steps may have up to 50 meV left. The size correction (after Kumagai and Oba) uses a static permittivity of 39 to 95 by axis.", "Only the nearest neighbours are listed, so longer bonds may be left out.", "The remaining notes are on the crystal's structure and ground state.", "In an intermetallic compound, boride, carbide or silicide of a transition metal, the gap in r²SCAN can be too wide as well as too narrow."], "structure": {"origin_choice": 2, "cell": {"a": 4.726, "b": 8.186, "c": 8.682}, "sites": [["Ru", "8a", 0.125, 0.125, 0.125], ["Ga", "16f", 0.125, 0.4556, 0.125]], "relaxed_in": "r²SCAN", "starting_structure": "a calculated one from the Materials Project"}, "values": {"host_band_gap_eV": 0.58, "stable_charges": [1, -1], "further_charges_may_be_stable": true, "transition_levels": [{"charges": "+1/-1", "above_valence_band_eV": 0.12, "below_conduction_band_eV": 0.46}]}, "ground_state": {"method": "r²SCAN", "program": "our DFT code", "energy_above_hull_meV_per_atom": 0, "magnetic_order": "none"}, "notes_on_the_results": {"notes": ["VASP then ran HSE06 on three of the defect's structures and on the perfect cell, with the atoms held. Those are the states that were stable in r²SCAN or might become so, and the hybrid hasn't tested any other charge. The valence-band top is the perfect cell's highest level, moved by HSE06's own step from its k-point to the true top, and the gap of 0.6 eV is HSE06's by our DFT code. The step from the perfect cell's highest filled level to the valence-band top is 0.95 eV, by two HSE06 runs in our DFT code on r²SCAN's structures: the perfect supercell at its one k-point, and the crystal's own cell on a k-mesh. Having only one k-point shifts that level, usually downwards through the exact exchange, and counting the step from it cancels that error.", "As the Fermi level rises through the gap, the defect's charge goes from +1 to −1. (+1/−1) lies 0.12 eV above the valence-band top and 0.46 eV below the conduction-band bottom. It takes more than one electron at once, but there the charge 0 lies 0.07 eV higher, so near that a negative U isn't shown.", "Counting from the valence-band top, the study from r²SCAN's energies, in the same gap, has (+1/−1) at 0.14 eV.", "At a charge of +1, it has 3 Ru at 1.99 to 2.19 Å and 4 Ga at 2.44 to 2.72 Å, where Ga had 5 Ru at 2.56 to 2.74 Å and 5 Ga at 2.58 to 2.77 Å (of which 2 Ru are now 3.15 to 3.27 Å away and 1 Ga is now 3.30 Å away), and lies 0.6 Å off the site. At a charge of −1, it has 2 Ru at 1.90 to 2.02 Å and 4 Ga at 2.25 to 2.75 Å, where Ga had 5 Ru at 2.56 to 2.74 Å and 5 Ga at 2.58 to 2.77 Å (of which 3 Ru are now 3.35 to 3.63 Å away and 1 Ga is now 3.09 Å away), and lies 1.0 Å off the site."]}, "run_times": {"this_property": ["Our DFT code, r²SCAN single point (6 atoms, 5×5×5 k-mesh): 5 s on 4 vCPUs (AMD EPYC).", "Our DFT code, HSE06 single point with band energies (6 atoms, 6×6×6 k-mesh, bands at 5 k-points): 66 s on 16 vCPUs (AMD EPYC).", "Our DFT code, r²SCAN single point with band energies (6 atoms, 6×6×6 k-mesh, bands at 4 k-points): 6 s on 4 vCPUs (AMD EPYC).", "Our DFT code, r²SCAN DFPT Γ-point phonons, permittivity and Born charges with their ground state (6 atoms, 256 k-points, 11×11×11 k-mesh for the density and further k-points of its own for the field's response): 62 s on 16 vCPUs (AMD EPYC).", "pydefect, finite-size charge corrections, 11 runs: 2 to 4 s each on 4 vCPUs (AMD EPYC), summing to 33 s.", "Our DFT code, HSE06 single point of the perfect supercell for the step to the valence-band top (48 atoms, 1 k-point): 22 s on 16 vCPUs (Intel Xeon).", "Our DFT code, HSE06 single point with band edges for the step to the valence-band top (6 atoms, 252 k-points): 58 s on 16 vCPUs (Intel Xeon).", "Its runs, timed or not, include those on the perfect crystal, and the semilocal search for the defect's structures."]}}